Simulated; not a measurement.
{"formula": "Ta2CoSi2", "space_group": "C2/m", "property": "plasma frequency and Fermi velocity", "method": {"name": "r²SCAN", "program": "The DFT code and BoltzTraP2 26.3.1", "known_error": "In our tests on 28 metals, its plasma frequencies missed the measured ones by 13% in the median and were mostly too high, most of all in the magnets Fe and FeSn, at 1.7 and 2.6 times the measured."}, "notes": ["BoltzTraP2 interpolated the bands from 1526 irreducible k-points. The sums over the Fermi surface are at 300 K, without spin–orbit coupling. The plasma frequency is Drude's, unscreened. All electrons are taken to have one mean free path λ, which isn't calculated. Correlations that make electrons heavier are left out.", "These are the figures of the magnetic order that is given, and can change much with that order.", "The remaining notes are on the crystal's structure and ground state.", "r²SCAN puts the magnetic metals Cr, Fe and Co too low in energy beside many of their compounds, so one that has been made can seem unstable, most of all where that element is among its competing phases.", "r²SCAN can give a metal moments that are too large, or that the real one lacks, and can choose the wrong order."], "values": {"plasma_frequency_eV": 2.01, "rms_fermi_velocity_1e5_m_per_s": 2.89, "resistivity_times_mean_free_path_1e-16_ohm_m2": 38.0, "lowest_plasma_frequency_eV": 1.85, "highest_plasma_frequency_eV": 2.28, "resistivity_times_mean_free_path_along_best_axis_1e-16_ohm_m2": 29.3, "resistivity_times_mean_free_path_along_worst_axis_1e-16_ohm_m2": 46.2}, "structure": {"cell": {"a": 9.585, "b": 3.675, "c": 9.029, "beta": 118.84}, "sites": [["Ta", "4i", 0.0152, 0, 0.1792], ["Ta", "4i", 0.1919, 0, 0.6027], ["Co", "4i", 0.286, 0, 0.1343], ["Si", "4i", 0.357, 0, 0.9322], ["Si", "4i", 0.4821, 0, 0.6195]], "relaxed_in": "r²SCAN", "starting_structure": "a calculated one from the Alexandria database"}, "ground_state": {"method": "r²SCAN", "program": "dft", "energy_above_hull_meV_per_atom": 37, "magnetic_order": "antiferromagnetic"}, "notes_on_the_results": {"notes": ["The plasma frequency is 2.28 eV at 11° from the normal to the ab plane and 1.85 across that direction, with a root mean square of 2.01. On their own k-mesh, these sums have 0.26 states per eV and atom at the Fermi level.", "The resistivity times λ is 29.3 × 10⁻¹⁶ Ω m² at 8° from the normal to the ab plane, 43.1 along b and 46.2 at 8° from a, with a harmonic mean of 38.0."]}, "run_times": {"this_property": ["r²SCAN single point with band energies, 11 runs (20 atoms, 320 k-points, spin-polarised): from 26 s (bands at 80 k-points) to 98 s (bands at 320 k-points) on 16 vCPUs (AMD EPYC), summing to 12 min.", "BoltzTraP2, band interpolation and Boltzmann transport, 4 runs (20 atoms, 14 bands): from 5 s (208 irreducible k-points) to 15 s (1,526 irreducible k-points) on 4 vCPUs (Intel Xeon), summing to 33 s.", "Together these used 3.2 vCPU-hours."]}}